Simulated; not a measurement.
{"series": "ZrO2 with 2 X on cation sites and 4 Ta on cation sites, in a cell of 32 formula units, stress-free", "what_changes": "the element X", "about": "These values are gathered from the members' own records, and the series may have further members that aren't given here. A pair of members is compared in the methods that have both. The methods disagree on it if two put it in opposite orders, each by more than any stated margin, and it's otherwise too close to tell if one is within that margin. Signs are counted likewise. A percentage is null where the mean size is within the margin. Agreement between methods doesn't show that they're right.", "quantities": [{"quantity": "the monoclinic (P2₁/c) phase's energy over the polar phase's, in meV per formula unit", "methods_and_checks": ["DFT, from structures that the learned potential PET-MAD proposed. Each semilocal functional has its own relaxations, and any other method is a single point on those of r²SCAN+rVV10. The nearest checks against measurements follow, for r²SCAN+rVV10. The tetragonal phase's energy over the monoclinic's at 0 K, against the heats of that change in hot HfO2 and ZrO2: 28% too high on 2 values (mark 30%); the change is 98% off. This missed our marks. Whether the dopants with which one lab found a high remanent polarisation (Y, La, Sr, Ba, Nd, Sm and Er) favour polar over monoclinic HfO2, at 6.25%, more than those with a low one (Al, Ga, In, Mg, Co and Ni): 42 of 42 pairs go the right way. This met our marks. The order within either group wasn't tested. Which way HfO2's phases move with more Y, Sr, Ba, Mg or Ce, against experiment: 5 of 6 go the right way. This met our marks. The wrong one is Mg's."], "members": [{"member": "Mg", "r²SCAN+rVV10": -45.4, "r²SCAN": -60.2, "PBEsol": -62.2, "LDA": -50.3, "HSE06": -71.9}, {"member": "Ca", "r²SCAN+rVV10": -46.5, "r²SCAN": -60.8, "PBEsol": -63.3, "LDA": -51.1, "HSE06": -71.9}, {"member": "Sr", "r²SCAN+rVV10": -42.5, "r²SCAN": -55.5, "PBEsol": -58.8, "LDA": -47.0, "HSE06": -66.1}, {"member": "Ba", "r²SCAN+rVV10": -38.6, "r²SCAN": -55.2, "PBEsol": -55.0, "LDA": -42.0, "HSE06": -69.6}], "agreement": {"margin": 2.0, "all methods": {"on_each_member's_sign": {"agree": 4, "disagree": 0}, "on_each_pair's_order": {"agree": 4, "disagree": 1, "too_close_to_tell": 1}}, "r²SCAN against r²SCAN+rVV10": {"on_each_member's_sign": {"agree": 4, "disagree": 0}, "on_each_pair's_order": {"agree": 4, "disagree": 0, "too_close_to_tell": 2}, "mean_difference": -14.7, "mean_absolute_difference_as_percent_of_the_mean_size": 33.9, "mean_absolute_difference_in_changes_between_members_as_percent_of_their_mean_size": 42.5}, "PBEsol against r²SCAN+rVV10": {"on_each_member's_sign": {"agree": 4, "disagree": 0}, "on_each_pair's_order": {"agree": 5, "disagree": 0, "too_close_to_tell": 1}, "mean_difference": -16.6, "mean_absolute_difference_as_percent_of_the_mean_size": 38.3, "mean_absolute_difference_in_changes_between_members_as_percent_of_their_mean_size": 7.1}, "LDA against r²SCAN+rVV10": {"on_each_member's_sign": {"agree": 4, "disagree": 0}, "on_each_pair's_order": {"agree": 5, "disagree": 0, "too_close_to_tell": 1}, "mean_difference": -4.35, "mean_absolute_difference_as_percent_of_the_mean_size": 10.1, "mean_absolute_difference_in_changes_between_members_as_percent_of_their_mean_size": 17.3}, "HSE06 against r²SCAN+rVV10": {"on_each_member's_sign": {"agree": 4, "disagree": 0}, "on_each_pair's_order": {"agree": 4, "disagree": 1, "too_close_to_tell": 1}, "mean_difference": -26.6, "mean_absolute_difference_as_percent_of_the_mean_size": 61.6, "mean_absolute_difference_in_changes_between_members_as_percent_of_their_mean_size": 87.6}}}, {"quantity": "the tetragonal (P4₂/nmc) phase's energy over the polar phase's, in meV per formula unit", "methods_and_checks": ["DFT, from structures that the learned potential PET-MAD proposed. Each semilocal functional has its own relaxations, and any other method is a single point on those of r²SCAN+rVV10. The nearest checks against measurements follow, for r²SCAN+rVV10. The tetragonal phase's energy over the monoclinic's at 0 K, against the heats of that change in hot HfO2 and ZrO2: 28% too high on 2 values (mark 30%); the change is 98% off. This missed our marks. Whether the dopants with which one lab found a high remanent polarisation (Y, La, Sr, Ba, Nd, Sm and Er) favour polar over monoclinic HfO2, at 6.25%, more than those with a low one (Al, Ga, In, Mg, Co and Ni): 42 of 42 pairs go the right way. This met our marks. The order within either group wasn't tested. Which way HfO2's phases move with more Y, Sr, Ba, Mg or Ce, against experiment: 5 of 6 go the right way. This met our marks. The wrong one is Mg's."], "members": [{"member": "Mg", "r²SCAN+rVV10": 24.9, "r²SCAN": 25.9, "PBEsol": 24.6, "LDA": 14.4, "HSE06": 26.6}, {"member": "Ca", "note": "Its own record lists a doubt. Of the Hf and Zr that could have eight bonds in the tetragonal cell, fewer keep them in r²SCAN (35%) than in r²SCAN+rVV10 (88%). So that cell has distorted there, and part of the difference between the functionals is one of structure.", "r²SCAN+rVV10": 20.7, "PBEsol": 21.1, "LDA": 7.5, "HSE06": 25.1}, {"member": "Sr", "note": "Its own record lists a doubt. The cell that is listed as tetragonal is so only on average. It has distorted with the cell's own period, and only 35% of the Hf and Zr that could have eight bonds keep them. An undistorted tetragonal phase would lie higher.", "r²SCAN+rVV10": 8.9, "r²SCAN": 3.1, "PBEsol": 10.3, "LDA": 3.5, "HSE06": 3.3}, {"member": "Ba", "note": "Its own record lists a doubt. The cell that is listed as tetragonal is so only on average. It has distorted with the cell's own period, and only 27% of the Hf and Zr that could have eight bonds keep them. An undistorted tetragonal phase would lie higher.", "r²SCAN+rVV10": -15.9, "PBEsol": -15.3, "LDA": -17.7, "HSE06": -19.5}]}, {"quantity": "the polar phase's gap, in eV", "methods_and_checks": ["DFT, from structures that the learned potential PET-MAD proposed. Each semilocal functional has its own relaxations, and any other method is a single point on those of r²SCAN+rVV10. The gap counts a defect's level. The nearest checks against measurements follow. The HSE06 gap, against a film of Hf0.5Zr0.5O2: 6% too high on 1 value (mark 10%). This met our marks."], "members": [{"member": "Mg", "r²SCAN+rVV10": 3.93, "r²SCAN": 3.96, "PBEsol": 3.46, "LDA": 3.42, "HSE06": 5.01}, {"member": "Ca", "r²SCAN+rVV10": 4.06, "r²SCAN": 4.08, "PBEsol": 3.57, "LDA": 3.56, "HSE06": 5.17}, {"member": "Sr", "r²SCAN+rVV10": 4.04, "r²SCAN": 4.07, "PBEsol": 3.54, "LDA": 3.52, "HSE06": 5.14}, {"member": "Ba", "r²SCAN+rVV10": 3.53, "r²SCAN": 3.59, "PBEsol": 3.09, "LDA": 2.99, "HSE06": 4.6}], "agreement": {"margin": 0.03, "all methods": {"on_each_member's_sign": {"agree": 4, "disagree": 0}, "on_each_pair's_order": {"agree": 5, "disagree": 0, "too_close_to_tell": 1}}, "r²SCAN against r²SCAN+rVV10": {"on_each_member's_sign": {"agree": 4, "disagree": 0}, "on_each_pair's_order": {"agree": 5, "disagree": 0, "too_close_to_tell": 1}, "mean_difference": 0.035, "mean_absolute_difference_as_percent_of_the_mean_size": 0.9, "mean_absolute_difference_in_changes_between_members_as_percent_of_their_mean_size": 7.1}, "PBEsol against r²SCAN+rVV10": {"on_each_member's_sign": {"agree": 4, "disagree": 0}, "on_each_pair's_order": {"agree": 5, "disagree": 0, "too_close_to_tell": 1}, "mean_difference": -0.475, "mean_absolute_difference_as_percent_of_the_mean_size": 12.2, "mean_absolute_difference_in_changes_between_members_as_percent_of_their_mean_size": 11.8}, "LDA against r²SCAN+rVV10": {"on_each_member's_sign": {"agree": 4, "disagree": 0}, "on_each_pair's_order": {"agree": 5, "disagree": 0, "too_close_to_tell": 1}, "mean_difference": -0.517, "mean_absolute_difference_as_percent_of_the_mean_size": 13.3, "mean_absolute_difference_in_changes_between_members_as_percent_of_their_mean_size": 7.6}, "HSE06 against r²SCAN+rVV10": {"on_each_member's_sign": {"agree": 4, "disagree": 0}, "on_each_pair's_order": {"agree": 5, "disagree": 0, "too_close_to_tell": 1}, "mean_difference": 1.09, "mean_absolute_difference_as_percent_of_the_mean_size": 28.0, "mean_absolute_difference_in_changes_between_members_as_percent_of_their_mean_size": 8.2}}}, {"quantity": "the barrier to uniform reversal by the tetragonal structure, in meV per formula unit", "methods_and_checks": ["DFT, from structures that the learned potential PET-MAD proposed. Each semilocal functional has its own relaxations, and any other method is a single point on those of r²SCAN+rVV10. A barrier is its top over the starting state, so it leaves out the larger climb from any lower structure on the way. Barriers have no measured values. The nearest checks against measurements follow, for r²SCAN+rVV10. The steepest slope of a uniform reversal's energy against its polarisation, on the route where it's least, against the coercive fields along c of (111) HfO2 films with Ce, Y or Zr: 7.7 times as large on 5 values (mark 50%). This missed our marks. Films switch by nuclei and moving walls."], "members": [{"member": "Mg", "r²SCAN+rVV10": 38.1, "r²SCAN": 35.4, "PBEsol": 38.5, "LDA": 36.4, "HSE06": 35.1}, {"member": "Ca", "r²SCAN+rVV10": 33.9, "r²SCAN": 33.1, "PBEsol": 34.9, "LDA": 34.7, "HSE06": 32.0}, {"member": "Sr", "note": "Its own record lists a doubt. The free path reaches the same state as the route by the tetragonal structure over a lower top whose rows are also in step, so that band's barrier may be only an upper bound. The rest of the free path needn't be uniform, though.", "r²SCAN": 33.1, "PBEsol": 29.1, "LDA": 27.6, "HSE06": 30.0}, {"member": "Ba", "r²SCAN+rVV10": 32.4, "r²SCAN": 27.1, "PBEsol": 29.0, "LDA": 31.0, "HSE06": 24.8}]}, {"quantity": "the barrier to uniform reversal across the cation planes, in meV per formula unit", "methods_and_checks": ["DFT, from structures that the learned potential PET-MAD proposed. Each semilocal functional has its own relaxations, and any other method is a single point on those of r²SCAN+rVV10. A barrier is its top over the starting state, so it leaves out the larger climb from any lower structure on the way. Barriers have no measured values. The nearest checks against measurements follow, for r²SCAN+rVV10. The steepest slope of a uniform reversal's energy against its polarisation, on the route where it's least, against the coercive fields along c of (111) HfO2 films with Ce, Y or Zr: 7.7 times as large on 5 values (mark 50%). This missed our marks. Films switch by nuclei and moving walls."], "members": [{"member": "Mg", "r²SCAN+rVV10": 137.6, "r²SCAN": 149.6, "PBEsol": 141.6, "LDA": 137.9, "HSE06": 169.4}, {"member": "Ca", "r²SCAN+rVV10": 129.5, "r²SCAN": 140.9, "PBEsol": 130.8, "LDA": 128.7, "HSE06": 159.1}, {"member": "Sr", "r²SCAN+rVV10": 133.3, "r²SCAN": 146.1, "PBEsol": 135.6, "LDA": 132.4, "HSE06": 164.9}, {"member": "Ba", "r²SCAN+rVV10": 81.9, "r²SCAN": 90.4, "PBEsol": 83.0, "LDA": 81.5, "HSE06": 102.0}], "agreement": {"margin": 2.0, "all methods": {"on_each_member's_sign": {"agree": 4, "disagree": 0}, "on_each_pair's_order": {"agree": 6, "disagree": 0}}, "r²SCAN against r²SCAN+rVV10": {"on_each_member's_sign": {"agree": 4, "disagree": 0}, "on_each_pair's_order": {"agree": 6, "disagree": 0}, "mean_difference": 11.2, "mean_absolute_difference_as_percent_of_the_mean_size": 9.3, "mean_absolute_difference_in_changes_between_members_as_percent_of_their_mean_size": 7.9}, "PBEsol against r²SCAN+rVV10": {"on_each_member's_sign": {"agree": 4, "disagree": 0}, "on_each_pair's_order": {"agree": 6, "disagree": 0}, "mean_difference": 2.17, "mean_absolute_difference_as_percent_of_the_mean_size": 1.8, "mean_absolute_difference_in_changes_between_members_as_percent_of_their_mean_size": 5.7}, "LDA against r²SCAN+rVV10": {"on_each_member's_sign": {"agree": 4, "disagree": 0}, "on_each_pair's_order": {"agree": 6, "disagree": 0}, "mean_difference": -0.45, "mean_absolute_difference_as_percent_of_the_mean_size": 0.5, "mean_absolute_difference_in_changes_between_members_as_percent_of_their_mean_size": 2.3}, "HSE06 against r²SCAN+rVV10": {"on_each_member's_sign": {"agree": 4, "disagree": 0}, "on_each_pair's_order": {"agree": 6, "disagree": 0}, "mean_difference": 28.3, "mean_absolute_difference_as_percent_of_the_mean_size": 23.5, "mean_absolute_difference_in_changes_between_members_as_percent_of_their_mean_size": 21.7}}}, {"quantity": "the barrier on the lowest free path found, in meV per formula unit", "methods_and_checks": ["DFT, from structures that the learned potential PET-MAD proposed. Each semilocal functional has its own relaxations, and any other method is a single point on those of r²SCAN+rVV10. A barrier is its top over the starting state, so it leaves out the larger climb from any lower structure on the way. On a free path the rows of atoms needn't reverse in step, so its barrier depends on the cell's size. The main method is r²SCAN+rVV10. The other methods have only the saddle that is highest in the main one. Barriers have no measured values. The nearest checks against measurements follow, for r²SCAN+rVV10. The steepest slope of a uniform reversal's energy against its polarisation, on the route where it's least, against the coercive fields along c of (111) HfO2 films with Ce, Y or Zr: 7.7 times as large on 5 values (mark 50%). This missed our marks. Films switch by nuclei and moving walls."], "members": [{"member": "Mg", "r²SCAN+rVV10": 32.8, "r²SCAN": 31.9, "PBEsol": 32.3, "LDA": 24.2, "HSE06": 33.9}, {"member": "Ca", "note": "Its own record lists a doubt. In LDA no saddle was found near the free path's top, so it has no value there.", "r²SCAN+rVV10": 23.5, "r²SCAN": 24.4, "PBEsol": 24.2, "HSE06": 24.9}, {"member": "Sr", "note": "Its rows are in step at its top. Its own record lists a doubt. In LDA no saddle was found near the free path's top, so it has no value there.", "r²SCAN+rVV10": 15.9, "r²SCAN": 17.0, "PBEsol": 16.8, "HSE06": 21.4}, {"member": "Ba", "note": "Its own record lists a doubt. In LDA no saddle was found near the free path's top, so it has no value there. The structure found as the free path's top lies no higher than an end of its path in HSE06 (-2.6 meV per formula unit), so it's no top there, and isn't given as a barrier.", "r²SCAN+rVV10": 8.2, "r²SCAN": 0.5, "PBEsol": 9.4}], "agreement": {"margin": 2.0, "all methods": {"on_each_member's_sign": {"agree": 3, "disagree": 0, "too_close_to_tell": 1}, "on_each_pair's_order": {"agree": 6, "disagree": 0}}, "r²SCAN against r²SCAN+rVV10": {"on_each_member's_sign": {"agree": 3, "disagree": 0, "too_close_to_tell": 1}, "on_each_pair's_order": {"agree": 6, "disagree": 0}, "mean_difference": -1.65, "mean_absolute_difference_as_percent_of_the_mean_size": 13.2, "mean_absolute_difference_in_changes_between_members_as_percent_of_their_mean_size": 34.6}, "PBEsol against r²SCAN+rVV10": {"on_each_member's_sign": {"agree": 4, "disagree": 0}, "on_each_pair's_order": {"agree": 6, "disagree": 0}, "mean_difference": 0.575, "mean_absolute_difference_as_percent_of_the_mean_size": 4.1, "mean_absolute_difference_in_changes_between_members_as_percent_of_their_mean_size": 6.5}, "HSE06 against r²SCAN+rVV10": {"on_each_member's_sign": {"agree": 3, "disagree": 0}, "on_each_pair's_order": {"agree": 3, "disagree": 0}, "mean_difference": 2.67, "mean_absolute_difference_as_percent_of_the_mean_size": 11.1, "mean_absolute_difference_in_changes_between_members_as_percent_of_their_mean_size": 26.0}}}, {"quantity": "the polarisation that reverses by the tetragonal structure, in μC/cm²", "methods_and_checks": ["DFT, from structures that the learned potential PET-MAD proposed. Each semilocal functional has its own relaxations, and any other method is a single point on those of r²SCAN+rVV10. The nearest checks against measurements follow, for r²SCAN+rVV10. The polarisation by the tetragonal route, against spontaneous ones inferred from Y-doped HfO2 films: 12% off on 3 values (mark 20%). This met our marks. That polarisation, against √3 times the remanent one of (111) HfO2 films with Ce, Y or Zr: 2.1 times as large on 5 values (mark 20%); the changes are 46% off; 2 of 2 go the right way. This missed our marks. A remanent value counts only the part of a film that is polar and switches."], "members": [{"member": "Mg", "r²SCAN+rVV10": 51.9, "r²SCAN": 48.9, "PBEsol": 52.8, "LDA": 55.4}, {"member": "Ca", "r²SCAN+rVV10": 51.5, "r²SCAN": 49.2, "PBEsol": 52.3, "LDA": 54.6}, {"member": "Sr", "r²SCAN+rVV10": 49.7, "r²SCAN": 46.8, "PBEsol": 50.6, "LDA": 53.2}, {"member": "Ba", "r²SCAN+rVV10": 53.1, "r²SCAN": 48.2, "PBEsol": 53.4, "LDA": 56.6}], "agreement": {"margin": 0.3, "all methods": {"on_each_member's_sign": {"agree": 4, "disagree": 0}, "on_each_pair's_order": {"agree": 3, "disagree": 2, "too_close_to_tell": 1}}, "r²SCAN against r²SCAN+rVV10": {"on_each_member's_sign": {"agree": 4, "disagree": 0}, "on_each_pair's_order": {"agree": 3, "disagree": 2, "too_close_to_tell": 1}, "mean_difference": -3.28, "mean_absolute_difference_as_percent_of_the_mean_size": 6.4, "mean_absolute_difference_in_changes_between_members_as_percent_of_their_mean_size": 74.5}, "PBEsol against r²SCAN+rVV10": {"on_each_member's_sign": {"agree": 4, "disagree": 0}, "on_each_pair's_order": {"agree": 6, "disagree": 0}, "mean_difference": 0.725, "mean_absolute_difference_as_percent_of_the_mean_size": 1.4, "mean_absolute_difference_in_changes_between_members_as_percent_of_their_mean_size": 17.9}, "LDA against r²SCAN+rVV10": {"on_each_member's_sign": {"agree": 4, "disagree": 0}, "on_each_pair's_order": {"agree": 6, "disagree": 0}, "mean_difference": 3.4, "mean_absolute_difference_as_percent_of_the_mean_size": 6.6, "mean_absolute_difference_in_changes_between_members_as_percent_of_their_mean_size": 11.3}}}, {"quantity": "the polarisation that reverses across the cation planes, in μC/cm²", "methods_and_checks": ["DFT, from structures that the learned potential PET-MAD proposed. Each semilocal functional has its own relaxations, and any other method is a single point on those of r²SCAN+rVV10. The nearest checks against measurements follow, for r²SCAN+rVV10. The polarisation by the tetragonal route, against spontaneous ones inferred from Y-doped HfO2 films: 12% off on 3 values (mark 20%). This met our marks. That polarisation, against √3 times the remanent one of (111) HfO2 films with Ce, Y or Zr: 2.1 times as large on 5 values (mark 20%); the changes are 46% off; 2 of 2 go the right way. This missed our marks. A remanent value counts only the part of a film that is polar and switches."], "members": [{"member": "Mg", "r²SCAN+rVV10": 69.2, "r²SCAN": 71.1, "PBEsol": 68.9, "LDA": 68.3}, {"member": "Ca", "r²SCAN+rVV10": 68.9, "r²SCAN": 70.4, "PBEsol": 68.7, "LDA": 68.5}, {"member": "Sr", "r²SCAN+rVV10": 73.2, "r²SCAN": 74.8, "PBEsol": 72.4, "LDA": 72.4}, {"member": "Ba", "r²SCAN+rVV10": 63.6, "r²SCAN": 66.5, "PBEsol": 64.1, "LDA": 62.7}], "agreement": {"margin": 0.3, "all methods": {"on_each_member's_sign": {"agree": 4, "disagree": 0}, "on_each_pair's_order": {"agree": 5, "disagree": 0, "too_close_to_tell": 1}}, "r²SCAN against r²SCAN+rVV10": {"on_each_member's_sign": {"agree": 4, "disagree": 0}, "on_each_pair's_order": {"agree": 5, "disagree": 0, "too_close_to_tell": 1}, "mean_difference": 1.97, "mean_absolute_difference_as_percent_of_the_mean_size": 2.9, "mean_absolute_difference_in_changes_between_members_as_percent_of_their_mean_size": 15.5}, "PBEsol against r²SCAN+rVV10": {"on_each_member's_sign": {"agree": 4, "disagree": 0}, "on_each_pair's_order": {"agree": 5, "disagree": 0, "too_close_to_tell": 1}, "mean_difference": -0.2, "mean_absolute_difference_as_percent_of_the_mean_size": 0.7, "mean_absolute_difference_in_changes_between_members_as_percent_of_their_mean_size": 13.7}, "LDA against r²SCAN+rVV10": {"on_each_member's_sign": {"agree": 4, "disagree": 0}, "on_each_pair's_order": {"agree": 5, "disagree": 0, "too_close_to_tell": 1}, "mean_difference": -0.75, "mean_absolute_difference_as_percent_of_the_mean_size": 1.1, "mean_absolute_difference_in_changes_between_members_as_percent_of_their_mean_size": 5.5}}}]}